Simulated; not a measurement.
{"formula": "Zn3BeSe4", "space_group": "P-43m", "property": "large polarons", "method": {"name": "r²SCAN, by Fröhlich's model and Feynman's solution of it, from the band masses, the Born charges and the vibrations at Γ", "program": "dft", "known_error": "In our tests on six simple semiconductors and halides, the electrons' coupling lay within 20% of the value that follows from measurements in five (listed by Devreese, arXiv:cond-mat/0004497) and was half of it in CuCl (whose measured phonon we took from memory), and holes, edges of d or f bands and compounds of Pb, Bi or Po weren't tested."}, "notes": ["Spin–orbit coupling is left out. Where an edge is made of the levels of Se, other than s levels, it can change that carrier's mass severalfold, and the other values change with the mass.", "Masses are in electron masses, at the polar phonons' energy from each band edge, and α is the Fröhlich coupling. The model leaves out short-range forces, which can trap a carrier whatever its α.", "The remaining notes are on the crystal's structure and ground state.", "The gap in r²SCAN is typically 20 to 30% too narrow, by our tests."], "values": {"electron_frohlich_coupling": 0.415, "electron_polaron_binding_meV": 15, "electron_polaron_mass_m_e": 0.17, "hole_frohlich_coupling": 0.911, "hole_polaron_binding_meV": 33, "hole_polaron_mass_m_e": 0.95, "mean_longitudinal_polar_phonon_meV": 35}, "structure": {"cell": {"a": 5.54}, "sites": [["Zn", "3c", 0, 0.5, 0.5], ["Be", "1a", 0, 0, 0], ["Se", "4e", 0.2367, 0.2367, 0.2367]], "relaxed_in": "r²SCAN", "starting_structure": "a calculated one, made by putting other elements into a structure from the Materials Project or the Crystallography Open Database and relaxing it with the learned potential PET-OMat"}, "ground_state": {"method": "r²SCAN", "program": "dft", "energy_above_hull_meV_per_atom": 17, "magnetic_order": "none"}, "notes_on_the_results": {"notes": ["ε∞ is 6.17 and ε₀ is 9.05, and 1/ε∞ − 1/ε₀, as a mean over directions, is 0.0516. The longitudinal polar modes that screen most lie between 30 and 58 meV.", "Electrons, at Γ: the conductivity mass is 0.16, and α uses ⟨√m⟩² = 0.16. Summed over the polar modes, α is 0.41, and with a mean phonon of 35 meV the length √(ħ/2mω) is 25.8 Å. The polaron is bound by 14.7 meV, and its mass is 0.17.", "Holes, at Γ: the conductivity mass is 0.80, and α uses ⟨√m⟩² = 0.78, over 3 bands. Summed over the polar modes, α is 0.91, and with a mean phonon of 35 meV the length √(ħ/2mω) is 11.7 Å. The polaron is bound by 32.6 meV, and its mass is 0.95. With the band's anisotropy, the coupling is taken to add to the polaron's mass as α = 1.00 would in a round band. By direction and band, the masses run from about 0.13 to 3.6 or more, so one mass stands for them only roughly."]}, "run_times": {"this_property": ["r²SCAN DFPT Γ-point phonons, permittivity and Born charges with their ground state (8 atoms, 5×5×5 k-mesh, further k-points of its own for the field's response): 22 s on 16 vCPUs (AMD EPYC).", "r²SCAN single point with band energies (8 atoms, 54 k-points, bands at 49 k-points): 15 s on 4 vCPUs (AMD EPYC).", "Together these used 6.9 vCPU-minutes."]}}